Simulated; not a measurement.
{"title": "On LiF(100), one Li atom takes 1 THF", "sort": "ligand addition", "process": "A model of a step in thermal atomic layer etching. Materials and reagents are varied systematically, so this pair needn't be a known or workable etch.", "surface": "LiF(100). The reacting atom is one of the top Li atoms, chosen for its low coordination. It starts with 5 F as neighbours, of which no F is terminal.", "notation": "Each energy is that of its equation's right side less the left, so it's negative where energy is released. What isn't in square brackets is a gas. THF is tetrahydrofuran.", "series": [{"series": "On fluorides and fluorinated surfaces, a metal atom takes 1 THF", "what_changes": "the surface", "here": "LiF(100)"}, {"series": "On LiF(100), one Li atom takes 1 of a neutral base", "what_changes": "the ligand", "here": "THF"}, {"series": "On LiF(100), one Li atom takes one THF after another", "what_changes": "their number", "here": 1}], "method": {"slab": "The slab was cut from the crystal, at r²SCAN+rVV10's lattice, as a stoichiometric and nonpolar one whose ending the learned potential PET-MAD chose. Both its sides were relaxed in r²SCAN+rVV10 before its lowest atoms were held. For this record DFT relaxed all but the 60 held atoms of the slab's 150 (Li₇₅F₇₅), in a periodic cell of 11.58 by 11.58 Å at 118° (1.18 nm²) that is 27.5 Å high.", "dft": "Plane-wave PAW DFT in our DFT code, with a cutoff of 570 eV (around which the plane waves fade out), the Γ point alone, Gaussian smearing of 0.02 eV and a dipole correction. Each gas is one molecule in a box, at the same cutoff. Structures were converged on r²SCAN+rVV10's own forces, to 0.03 eV/Å unless a doubt says otherwise, by our optimiser, in which a learned potential only chooses the next point. Each energy is then a single point with a search for lower electronic states, magnetic ones included. The values in HSE06-D3(BJ), rev-vdW-DF2, RPBE and ωB97M-V are such single points on r²SCAN+rVV10's structures, and not those methods' own minima or saddles. RPBE has no dispersion term, so can put a state that dispersion binds, as it does a large adsorbed molecule, far too high.", "search": "Each changed surface was searched with the potential PET-MAD-S 1.6, learned from r²SCAN without spin, with D3(BJ) added, in 144 to 480 relaxations from random starts, short hot dynamics, ligands placed anew and hops of anions. Only forms in which every ligand is whole and bonded to the reacting atom, and no other metal atom has moved by over 1.6 Å, were counted. Those counts include a deeper search, from new starts and with more moves of anions, for the surface without its Li atom and 1 F. The vacancy was also searched without the limit on moves, which gained 0.1 eV at most. Molecules' shapes and spins were searched with the learned potential OrbMol-v2. DFT relaxed the lowest one or few of each, and its own lowest is given. A lower form may exist.", "crystal": "The bulk crystal is LiF in the space group Fm-3m, relaxed in r²SCAN+rVV10, with a 9×9×9 mesh of k-points."}, "known_errors": ["This sort of step hasn't been checked against measurements on surfaces.", "A search with twice the effort and another seed led DFT to a form of one of the changed surfaces over 0.1 eV lower in 11 of 46 repeated cases (by up to 1.33 eV). Those repeats were made without any deeper search. On halides, slabs with 1.5 to 2.1 times the atoms changed 12 cases' energies by 0.076 eV on average (2.1% of their mean size), and by at most 0.22. VASP, on the same structures and where it found the same total moments, changed 26 cases' energies by 0.035 eV on average (1.3% of their mean size), and by at most 0.18. A finer k-mesh changed 24 cases' energies by 0.007 eV on average (0.2% of their mean size), and by at most 0.08.", "With two or more ligands on the atom, one search alone can miss a far lower form. ", "Molecules and crystals passed our check of the changes between like cases, against measured or tabulated enthalpies, which include the vibrations that these energies lack. r²SCAN+rVV10's mean errors, with their shares of the enthalpies' mean size, were 0.17 eV (5%) for 19 sublimations of halides, 0.10 eV (9%) for 13 gaseous dimers and adducts, 0.31 eV (33%) for 9 gas reactions that each exchange two to four F for Cl (half of it from InF₃ alone) and 0.33 eV (35%) for 4 reactions that form gaseous acetylacetonates. In the first two groups its values mostly lie above the enthalpies. On r²SCAN+rVV10's structures the four shares were 4, 8, 50 and 52% in HSE06-D3(BJ); 11, 10, 39 and 46% in rev-vdW-DF2; 43, 42, 41 and 53% in RPBE; 4, 5, 35 and 24% in ωB97M-V.", "Energies are electronic ones, extrapolated to no smearing, with no zero-point, thermal or entropy terms and no spin–orbit coupling. They hold for this slab and coverage, and the slab's size wasn't varied for this case.", "These are differences between minima. No barrier was calculated, nor any decomposition of the ligands, and each gas is the one written molecule, though some would condense or form larger ones."], "values": [{"quantity": "energy to take up the last ligand", "definition": "[the starting surface] + THF → [the surface with 1 THF on its Li atom]", "eV": {"r²SCAN+rVV10": -0.55, "HSE06-D3(BJ)": -0.66, "rev-vdW-DF2": -0.46, "RPBE": 0.11, "ωB97M-V": -0.54}, "agreement": "The 4 methods with dispersion agree on the sign, and span 0.20 eV, or 36% of r²SCAN+rVV10's value. RPBE, without dispersion, has the opposite sign to r²SCAN+rVV10."}, {"quantity": "energy for the atom to leave with its ligands", "definition": "[the surface with 1 THF on its Li atom] → [the surface without its Li atom and 1 F] + LiF(THF)", "eV": {"r²SCAN+rVV10": 3.83, "HSE06-D3(BJ)": 3.98, "rev-vdW-DF2": 3.4, "RPBE": 2.41, "ωB97M-V": 3.72}, "agreement": "The 4 methods with dispersion agree on the sign, and span 0.58 eV, or 15% of r²SCAN+rVV10's value. RPBE, without dispersion, has the same sign as r²SCAN+rVV10."}, {"quantity": "energy for the atom to leave as its plain halide", "definition": "[the starting surface] → [the surface without its Li atom and 1 F] + LiF", "eV": {"r²SCAN+rVV10": 4.18, "HSE06-D3(BJ)": 4.22, "rev-vdW-DF2": 3.79, "RPBE": 3.25, "ωB97M-V": 4.07}, "agreement": "The 4 methods with dispersion agree on the sign, and span 0.43 eV, or 10% of r²SCAN+rVV10's value. RPBE, without dispersion, has the same sign as r²SCAN+rVV10."}, {"quantity": "energy of the whole removal from this site", "definition": "[the starting surface] + THF → [the surface without its Li atom and 1 F] + LiF(THF)", "eV": {"r²SCAN+rVV10": 3.29, "HSE06-D3(BJ)": 3.32, "rev-vdW-DF2": 2.94, "RPBE": 2.52, "ωB97M-V": 3.18}, "agreement": "The 4 methods with dispersion agree on the sign, and span 0.38 eV, or 12% of r²SCAN+rVV10's value. RPBE, without dispersion, has the same sign as r²SCAN+rVV10."}, {"quantity": "energy of the whole removal from the bulk crystal", "definition": "[one Li atom's share of the bulk crystal] + THF → LiF(THF)", "eV": {"r²SCAN+rVV10": 2.12, "HSE06-D3(BJ)": 2.22, "rev-vdW-DF2": 1.88, "RPBE": 1.61, "ωB97M-V": 2.04}, "agreement": "The 4 methods with dispersion agree on the sign, and span 0.34 eV, or 16% of r²SCAN+rVV10's value. RPBE, without dispersion, has the same sign as r²SCAN+rVV10."}], "states": {"about": "All of these are r²SCAN+rVV10's, unless a key names another method. An atom's number is its place in the cell, and a bonded neighbour is any atom within about 1.3 times the sum of the covalent radii. A slab's gap and edges are those of the whole thin slab at its k-points, surface states and underside included, so they aren't the material's own. Where a molecule has no bound empty level, its LUMO is a state of its box. The dipole is the whole cell's, and is positive where its positive end is on top. Numbers differ from state to state. Positions are those of the reacting atom, its ligands and their bonded neighbours, or of the atoms around a vacancy, with the vacuum along +z.", "each": [{"state": "the starting surface", "formula": "Li₇₅F₇₅", "bonded_neighbours_Å": {"Li52": "F110 1.95, F129 1.99, F124 1.99, F122 1.99, F123 1.99"}, "bonds_that_tie_it_to_the_surface_Å": {"Li52": [1.95, 1.99, 1.99, 1.99, 1.99]}, "bader_charges_e": {"Li52": 0.92}, "gap_eV": {"r²SCAN+rVV10": 7.77, "HSE06-D3(BJ)": 8.75}, "band_edges_from_the_vacuum_eV": {"r²SCAN+rVV10": {"highest_filled": -8.18, "lowest_empty": -0.41}, "HSE06-D3(BJ)": {"highest_filled": -9.27, "lowest_empty": -0.53}}, "dipole_e_Å": -0.02, "positions_Å": "Li52 5.80 5.79 13.93; F110 5.79 5.79 11.98; F122 6.81 7.50 13.99; F123 4.77 4.09 13.99; F124 7.50 4.77 13.99; F129 4.09 6.81 13.99"}, {"state": "the surface with 1 THF on its Li atom", "formula": "Li₇₅C₄H₈OF₇₅", "other_starts_relaxed_by_dft_lie_higher_by_eV": [0.05], "bonded_neighbours_Å": {"Li52": "F129 2.01, F123 2.02, F122 2.02, F124 2.04, F110 2.20, O151 2.09"}, "bonds_that_tie_it_to_the_surface_Å": {"Li52": [2.01, 2.02, 2.02, 2.04, 2.2]}, "ligands'_bonds_to_metal_atoms_Å": ["THF: O151–Li52 2.09"], "rise_from_its_starting_place_Å": 0.25, "bader_charges_e": {"Li52": 0.92, "O151": -1.11, "sum over the ligands": -0.01}, "gap_eV": {"r²SCAN+rVV10": 6.05, "HSE06-D3(BJ)": 6.71}, "band_edges_from_the_vacuum_eV": {"r²SCAN+rVV10": {"highest_filled": -6.3, "lowest_empty": -0.25}, "HSE06-D3(BJ)": {"highest_filled": -7.17, "lowest_empty": -0.45}}, "dipole_e_Å": 0.26, "positions_Å": "Li52 5.79 5.80 14.18; F110 5.79 5.79 11.99; F122 6.83 7.51 13.99; F123 4.76 4.07 13.99; F124 7.52 4.75 13.97; F129 4.07 6.83 13.98; O151 5.91 5.73 16.26; C152 5.82 4.46 16.93; C153 7.26 4.02 17.17; C154 8.05 5.35 17.16; C155 6.97 6.41 16.93; H156 5.24 3.80 16.29; H157 5.29 4.60 17.88; H158 7.36 3.48 18.11; H159 7.61 3.37 16.37; H160 8.79 5.36 16.36; H161 8.58 5.53 18.10; H162 6.60 6.81 17.88; H163 7.28 7.24 16.29"}, {"state": "THF", "formula": "C₄H₈O", "bader_charges_e": {"O1": -1.09}}, {"state": "the surface without its Li atom and 1 F", "formula": "Li₇₄F₇₄", "other_starts_relaxed_by_dft_lie_higher_by_eV": [0.29, 0.37], "bonded_neighbours_Å": {"F109": "Li59 1.89, Li22 1.92, Li50 1.93, Li53 1.93, Li51 1.97", "F123": "Li46 1.85, Li73 1.90, Li52 1.90, Li51 1.93", "F121": "Li57 1.85, Li74 1.89, Li73 1.93, Li50 1.95", "F122": "Li61 1.85, Li55 1.89, Li52 1.93, Li53 1.96", "Li59": "F92 1.85, F109 1.89, F112 1.97, F111 1.97, F113 2.01", "Li57": "F130 1.83, F121 1.85, F111 1.93, F126 1.95", "Li61": "F129 1.83, F122 1.85, F112 1.93, F127 1.94", "Li60": "F132 1.81, F127 1.90, F126 1.90, F113 1.91"}, "gap_eV": {"r²SCAN+rVV10": 7.39, "HSE06-D3(BJ)": 8.46}, "dipole_e_Å": -0.04, "positions_Å": "Li57 5.30 8.70 13.92; Li59 4.14 6.78 11.80; Li60 2.19 7.95 13.91; Li61 3.00 4.86 13.92; F109 5.76 5.81 11.91; F121 6.83 7.66 14.01; F122 4.63 3.99 14.01; F123 7.63 4.69 14.00"}, {"state": "LiF(THF)", "formula": "LiC₄H₈OF", "other_starts_relaxed_by_dft_lie_higher_by_eV": [0.0], "bonded_neighbours_Å": {"Li1": "F2 1.61, O3 1.89"}, "bader_charges_e": {"Li1": 0.91, "F2": -0.92, "O3": -1.14}, "homo_lumo_gap_eV": {"r²SCAN+rVV10": 5.49, "HSE06-D3(BJ)": 6.23}, "positions_Å": "Li1 11.26 9.13 7.95; F2 11.02 10.72 7.93; O3 9.82 7.94 8.22; C4 9.31 6.76 7.55; C5 7.79 6.90 7.54; C6 7.60 8.41 7.64; C7 8.70 8.80 8.60; H8 9.72 6.75 6.53; H9 9.66 5.88 8.08; H10 7.35 6.46 6.64; H11 7.36 6.41 8.41; H12 6.61 8.69 8.00; H13 7.76 8.89 6.67; H14 8.43 8.58 9.63; H15 9.06 9.83 8.51"}, {"state": "LiF", "formula": "LiF", "bonded_neighbours_Å": {"Li1": "F2 1.57"}, "bader_charges_e": {"Li1": 0.93, "F2": -0.93}}]}, "run_times": ["r²SCAN+rVV10 relaxation in our DFT code, with the learned potential PET-MAD choosing the steps, 9 runs (148 to 163 atoms): 31 to 435 s each on 16 vCPUs (AMD EPYC, Intel Xeon).", "r²SCAN+rVV10 single point in our DFT code, with a search for lower electronic states, 9 runs (148 to 163 atoms): 37 to 105 s each on 16 vCPUs (AMD EPYC, Intel Xeon, Intel Xeon 6975P-C).", "search for low forms with the learned potential PET-MAD and D3(BJ), 5 runs (148 to 163 atoms): 2,143 to 4,570 s each on 16 vCPUs (AMD EPYC).", "search for low forms with the learned potential PET-MAD and D3(BJ) (150 atoms): 2,398 s on 32 vCPUs (AMD EPYC).", "rev-vdW-DF2 single point in our DFT code, with a search for lower electronic states, 4 runs (148 to 163 atoms): 28 to 68 s each on 16 vCPUs (AMD EPYC, Intel Xeon 6975P-C).", "RPBE single point in our DFT code, with a search for lower electronic states, 4 runs (148 to 163 atoms): 17 to 50 s each on 16 vCPUs (AMD EPYC, AMD EPYC 9755).", "HSE06-D3(BJ) single point in our DFT code, with a search for lower electronic states, 3 runs (148 to 150 atoms): 11 to 21 s each on one H200.", "ωB97M-V single point in our DFT code, with a search for lower electronic states, 3 runs (148 to 150 atoms): 18 to 25 s each on one H200.", "HSE06-D3(BJ) single point in our DFT code, with a search for lower electronic states (163 atoms): 16 s on one H100.", "ωB97M-V single point in our DFT code, with a search for lower electronic states (163 atoms): 24 s on one H100.", "search for a molecule's low forms with the learned potential OrbMol-v2, 3 runs (2 to 15 atoms): 13 to 50 s each on 8 vCPUs (AMD EPYC).", "r²SCAN+rVV10 relaxation of a molecule in our DFT code, with the learned potential OrbMol-v2 choosing the steps, 4 runs (2 to 15 atoms): 14 to 60 s each on 16 vCPUs (AMD EPYC, Intel Xeon).", "r²SCAN+rVV10 single point of a molecule in our DFT code, with a search for lower electronic states, 4 runs (2 to 15 atoms): 37 to 69 s each on 8 vCPUs (AMD EPYC).", "rev-vdW-DF2 single point of a molecule in our DFT code, with a search for lower electronic states, 3 runs (2 to 15 atoms): 20 to 52 s each on 8 vCPUs (AMD EPYC, AMD EPYC 9755).", "RPBE single point of a molecule in our DFT code, with a search for lower electronic states, 3 runs (2 to 15 atoms): 9 to 96 s each on 8 vCPUs (AMD EPYC, Intel Xeon).", "HSE06-D3(BJ) single point of a molecule in our DFT code, with a search for lower electronic states, 2 runs (2 to 13 atoms): 18 to 38 s each on 8 vCPUs (AMD EPYC).", "a run of our DFT code that needed more memory (13 atoms): 41 s on 8 vCPUs (AMD EPYC).", "ωB97M-V single point of a molecule in our DFT code, with a search for lower electronic states (13 atoms): 18 s on one H200.", "HSE06-D3(BJ) single point of a molecule in our DFT code, with a search for lower electronic states (15 atoms): 10 s on one H100.", "ωB97M-V single point of a molecule in our DFT code, with a search for lower electronic states (15 atoms): 18 s on one H100.", "ωB97M-V single point of a molecule in our DFT code, with a search for lower electronic states (2 atoms): 49 s on 8 vCPUs (AMD EPYC).", "r²SCAN+rVV10 single point of the bulk crystal in our DFT code, with a search for lower electronic states (2 atoms): 3 s on 16 vCPUs (AMD EPYC).", "rev-vdW-DF2 single point of the bulk crystal in our DFT code, with a search for lower electronic states (2 atoms): 4 s on 16 vCPUs (AMD EPYC).", "RPBE single point of the bulk crystal in our DFT code, with a search for lower electronic states (2 atoms): 3 s on 16 vCPUs (AMD EPYC).", "HSE06-D3(BJ) single point of the bulk crystal in our DFT code, with a search for lower electronic states (2 atoms): 16 s on 16 vCPUs (AMD EPYC).", "ωB97M-V single point of the bulk crystal in our DFT code, with a search for lower electronic states (2 atoms): 17 s on one H200."]}